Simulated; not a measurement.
{"formula": "Fr2LiSmI6", "space_group": "Fm-3m", "property": "relaxed structure and formation energy", "method": {"name": "r²SCAN+rVV10", "program": "our DFT code", "known_error": "On compounds with a large volume per atom in our tests, it missed measured formation enthalpies by 0.06 eV per atom and volumes by 1.7% on average."}, "notes": ["DFT took every step of the relaxation. No distortion of lower symmetry was looked for, except any that an order of spins or orbitals brings, so the crystal may be unstable against one.", "The values with spin–orbit coupling rest on a further run, with no atom moved. All the others leave it out. In our tests on six compounds, our DFT code and VASP differed by 0.01 eV per atom on average in the coupling's effect on the formation energy.", "The hull is built from a list of measured and predicted phases of these elements, in the same method. Most of those were relaxed by a learned potential and then loosely by DFT, which in a few left the potential's cell as it was.", "Our list of phases has no other structure of this formula, so none was compared.", "Nearly all the compounds of Fr from which the hull is built are copies of like elements' compounds, so a missing competing phase is likelier than usual.", "Sm is calculated as trivalent, with its 4f electrons held in the core, so their moment and levels are left out. Its PAW file is pslibrary's, regenerated with an added f projector that was set by agreement with VASP.", "Holding 4f in the core leaves false steps in formation energy from one lanthanide to the next. The energy above the hull mostly cancels these steps. A frozen 4f shell overstates the lanthanides' contraction. In our r²SCAN tests against measured cells, insulators' volumes were typically 2% too large with Pr or Nd and 1 to 2% too small with Dy to Tm, against 0.5% too large with Y, La or Lu. Sm's empty 4f level may really lie below the conduction band, and narrow the gap.", "Francium has no stable isotope, so this crystal is radioactive.", "The gap in r²SCAN+rVV10 is usually too narrow, unless a real 4f level lies inside it.", "With spin–orbit coupling a gap in r²SCAN+rVV10 is usually too narrow, so it needn't be nearer the real one than the gap without.", "Its values with spin–orbit coupling are our DFT code's without it, plus the changes that VASP finds in r²SCAN, since our DFT code can't add it with our PAW files that hold 4f electrons in the core."], "values": {"formation_energy_eV_per_atom": -1.658, "energy_above_hull_meV_per_atom": 0, "band_gap_eV": 3.36, "gap_is_direct": true, "least_direct_gap_eV": 3.36, "density_g_per_cm3": 5.27, "volume_Å3_per_atom": 42.99, "magnetic_order_without_4f_moments": "none", "formation_energy_with_spin_orbit_eV_per_atom": -1.638, "band_gap_with_spin_orbit_eV": 3.11, "least_direct_gap_with_spin_orbit_eV": 3.11, "dimensions_of_bonding": 3, "is_polar": false, "nearest_neighbours_Å": {"Li–I": 2.94, "Sm–I": 3.05, "Fr–I": 4.24}, "neighbours": {"Fr": "12 I at 4.24 Å [FrI₁₂ cuboctahedron]", "Li": "6 I at 2.94 Å [LiI₆ octahedron]", "Sm": "6 I at 3.05 Å [SmI₆ octahedron]", "I": "1 Li at 2.94 Å, 1 Sm at 3.05 Å and 4 Fr at 4.24 Å"}, "lowest_mixture_of_other_formulas": [{"formula": "Fr3SmI6", "space_group": "P4_2/m", "share_of_atoms": 0.667, "formation_energy_eV_per_atom": -1.741, "structure_is_by_analogy": true}, {"formula": "LiI", "space_group": "Fm-3m", "share_of_atoms": 0.2, "formation_energy_eV_per_atom": -1.365, "structure_is_from": "the Materials Project"}, {"formula": "SmI3", "space_group": "Cmcm", "share_of_atoms": 0.133, "formation_energy_eV_per_atom": -1.639, "structure_is_by_analogy": true}], "energy_above_that_mixture_meV_per_atom": -6}, "structure": {"cell": {"a": 11.98}, "sites": [["Fr", "8c", 0.25, 0.25, 0.25], ["Li", "4a", 0, 0, 0], ["Sm", "4b", 0.5, 0.5, 0.5], ["I", "24e", 0.2456, 0, 0]], "relaxed_in": "r²SCAN+rVV10", "before_relaxation": {"source": "a guess, made by putting other elements into another crystal's structure, with its cell estimated from like compounds, by learned potentials and a fit to DFT's volumes", "space_group": "Fm-3m", "cell": {"a": 12.346}, "sites": [["Fr", "8c", 0.25, 0.25, 0.25], ["Li", "4a", 0, 0, 0], ["Sm", "4b", 0.5, 0.5, 0.5], ["I", "24e", 0.248, 0, 0]]}}, "notes_on_the_results": {"notes": ["Through its 6 I, Li shares corners with 6 Sm. Through its 6 I, Sm shares corners with 6 Li. That count leaves out Fr.", "The formation energy is relative to bcc Fr (a calculated form, as the solid has never been made), bcc Li, rhombohedral Sm and solid I₂.", "The relaxed crystal is itself among the listed phases, one built by analogy with a form of Cs₂LiNdI₆.", "No moments survive from a start with parallel spins.", "The band gap is direct, at Γ.", "In VASP's r²SCAN, the gap with spin–orbit coupling is 3.14 eV, against 3.39 eV without it. Its band edges weren't searched for again with spin–orbit coupling, so its gap with that may be too wide."]}, "run_times": {"relaxation_and_ground_state": ["Our DFT code, r²SCAN+rVV10 single point (10 atoms, 3×3×3 k-mesh, spin-polarised): 76 s on 4 vCPUs (Intel Xeon).", "Our DFT code, r²SCAN+rVV10 relaxation (10 atoms, 3×3×3 k-mesh, 8 steps): 5.5 min on 4 vCPUs (Intel Xeon).", "Our DFT code, r²SCAN+rVV10 relaxation (10 atoms, 5×5×5 k-mesh, 2 steps): 12 s on 16 vCPUs (AMD EPYC).", "Our DFT code, r²SCAN+rVV10 single point with band energies, 2 runs (10 atoms, 3×3×3 k-mesh): 50 s (bands at 2 k-points) and 63 s (bands at 22 k-points) on 4 vCPUs (Intel Xeon)."]}}